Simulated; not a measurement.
{"formula": "Zn2CoF6", "space_group": "R3", "property": "magnetic ordering temperature, exchange couplings and magnons", "method": {"name": "r²SCAN+U (U = 2.3 eV on Co) fit to collinear orders' energies, with a classical Monte Carlo", "program": "The DFT code and UppASD 6.0.2", "known_error": "On oxides and fluorides with a U it was mostly too low, and came within a quarter of the measured ordering temperature for 7 of 9 in our first test but only 1 of 11 in a second, where it gave 0.1 to 2 times the measured one, and it was far too high for a ferromagnetic iodide."}, "notes": ["These values belong to the calculated collinear order, which may well not be the real one, and another order would have others.", "The couplings are from the energies of collinear orders, with the relaxed crystal held. 18 runs were made, in cells of up to 36 atoms. The k-meshes have 24 to 49 points.", "The Curie–Weiss temperature is much rougher than an ordering temperature, and can have the wrong sign where couplings compete.", "A coupling's neighbours are the number of such pairs that an atom of its first site has, on average.", "With the same couplings, quantum spins S would have mean-field and Curie–Weiss temperatures (S + 1)/S times as large as these classical ones.", "With a U the couplings and magnons may still be too strong. Classical spins order too low, which can hide that in the temperature.", "The remaining notes are on the crystal's structure and ground state.", "In our tests on five chlorides and bromides, the gap in r²SCAN with a U was up to 1.5 eV too narrow. We have tested no fluoride, whose gap may be several eV too narrow.", "r²SCAN+U can choose the wrong magnetic order, or give one to a crystal that really has none."], "caution": "Some of these results are doubtful; see the notes after them.", "values": {"neel_temperature_K": 0.31, "mean_field_temperature_K": 0.86, "curie_weiss_temperature_K": -2.4, "model_keeps_the_order": true, "magnon_bandwidth_meV": 0.28, "fastest_magnon_speed_km_per_s": 0.16, "mean_spins_with_what_they_induce_μB": {"Co": 3.0}, "chief_couplings": [{"pair": "Co–Co", "distance_Å": 5.24, "neighbours": 6, "spins": "67% opposed", "J_meV": -0.06}, {"pair": "Co–Co", "distance_Å": 5.57, "neighbours": 6, "spins": "67% opposed", "J_meV": -0.04}, {"pair": "Co–Co", "distance_Å": 7.65, "neighbours": 6, "spins": "parallel", "J_meV": 0.0}, {"pair": "Co–Co", "distance_Å": 9.08, "neighbours": 6, "spins": "67% opposed", "J_meV": 0.0}, {"pair": "Co–Co", "distance_Å": 9.27, "neighbours": 12, "spins": "67% opposed", "J_meV": 0.0}]}, "structure": {"cell": {"a": 5.242, "c": 14.018}, "sites": [["Zn", "3a", 0, 0, 0], ["Zn", "3a", 0, 0, 0.2005], ["Co", "3a", 0, 0, 0.5038], ["F", "9b", 0.0005, 0.3474, 0.258], ["F", "9b", 0.0256, 0.6291, 0.7664]], "relaxed_in": "r²SCAN+U (U = 2.3 eV on Co)", "starting_structure": "a calculated one from the Alexandria database"}, "ground_state": {"method": "r²SCAN+U", "program": "dft", "energy_above_hull_meV_per_atom": 72, "magnetic_order": "antiferromagnetic", "kind_of_order_is_decided_in_this_method": false}, "notes_on_the_results": {"notes": ["They are fitted to E = −Σ J e·e over pairs of unit vectors, so a positive J favours parallel spins. There are 6 couplings, out to 9.3 Å, which take in those of longer bonds. The fit misses the energies by 0.00 meV per spin, where those energies span 0.42 meV per spin.", "All of one atom's couplings add up to: Co +0.22 meV. In such a sum each counts as positive where it favours this order. In the model, parallel spins lie 0.42 meV per spin above this order, with the structure held.", "Cooled in UppASD, the model ends in a spiral or canted state, under 0.01 meV per spin below this order. That gain is only 0.4% of the cooled state's energy. In that state the Co–Co pairs at 5.24 Å that are parallel in this order have a mean cosine of +0.77, and the Co–Co pairs at 5.24 Å that are opposed in this order have a mean cosine of −0.94. That is so near to this order that it counts as the same.", "Couplings that oppose this order cancel 49% of those that favour it. The Monte Carlo's figure is sensitive to errors in that share.", "The magnons are from linear spin-wave theory without anisotropy. The long waves' speed in the slowest direction couldn't be settled.", "The remaining notes are on the crystal's structure and ground state.", "The magnetic order is undecided, since the lowest states are too close to rank with confidence.", "The gap depends on the order: in r²SCAN+U and on the same k-points, another state, with a net moment of 3.0 μB per formula unit, has a gap that is 0.08 eV narrower."]}, "run_times": {"this_property": ["r²SCAN+U single point, 16 runs (spin-polarised): from 10 s (18 atoms, 48 k-points) to 43 s (36 atoms, 24 k-points) on 16 vCPUs (AMD EPYC), summing to 6.5 min.", "r²SCAN+U single point, 2 runs (18 atoms, 49 k-points, spin-polarised): 16 to 20 s each on 4 vCPUs (AMD EPYC).", "UppASD, classical Heisenberg Monte Carlo temperature scan with the model's ground state and spin waves (2 spins and 36 couplings per cell, supercells of some thousands of spins): 37 s on 16 vCPUs (AMD EPYC).", "Together these used 1.9 vCPU-hours."]}}